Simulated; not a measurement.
{"material": "amorphous P₀.₈Al₀.₂O₂.₃ on GaN", "family": "amorphous insulators on GaN and silicon carbide", "design": {"channel": "GaN", "host": "P", "guest": "Al", "share": 0.2, "nitrogen": 0}, "what": "one cell of amorphous P₀.₈Al₀.₂O₂.₃", "formula": "Al7O78P27", "method": "Quenched from the melt with the learned potential PET-MAD, which also gave the vibrations, and relaxed with its cell in r²SCAN (our DFT code). The gap with vibrations is from one snapshot, so its difference from the gap at rest is noisy. A gap is at Γ. It passes over one filled level for every 20 anions, and up to as many empty ones that are spread over fewer than ten atoms. The optical permittivity is from r²SCAN in VASP.", "check_against_measurements": {"summary": "Barriers for holes were compared with 18 photoemission values from three groups, mostly of simple oxides on GaN. A change of insulator within one group's values was 0.63 eV off, against 1.03 eV for predicting no change, but among the metal oxides alone it was hardly better than predicting no change. Barriers for electrons failed the same check (1.6 eV off, no better than no change), and oxynitrides, the interface's own dipole and the other properties are unchecked.", "properties": {"barrier for holes": {"bar": "missed, with an error in a change of 0.63 eV, where 0.5 was allowed and predicting no change gives 1.03", "least_change_taken_as_resolved": "0.65 eV"}}, "failed": {"barrier for electrons": "an error in a change of 1.63 eV, against a bar of 0.50 and 1.60 for predicting no change"}}, "known_limit": "Against 12 measured cases on GaN and SiC, ten of this method's conduction edges were within about 0.8 eV, as often high as low. MgO's was about 3 eV too low, and that of an oxide of Al and Ti 1.5 eV too high. So a change in the barrier for electrons between insulators was no better than predicting none.", "caveats": ["By our own rule, a cell is partly crystallised if its cations' strongest Bragg peak is over half a perfect crystal's. Glassy ones have 0.15 to 0.4 of it, and some lie between.", "The hybrid's gaps of these glasses can miss those of real films by about 2 eV either way. Silica's is 9.9 eV against a measured 8.9 (Afanas'ev and Stesmans, 2000), and MgO's barriers on GaN are 2.3 eV for holes and 0.1 for electrons, against a measured 1.2 and 2.8 (Supardan and colleagues, 2019)."], "quench_ps": 14.1, "partly_crystallised": false, "density_g_cm3": 2.038, "optical_permittivity_zz": 2.023, "gap_ev": {"r2scan": 4.451, "hse06": 5.636, "dielectric_dependent_pbe0": 9.088, "dielectric_dependent_pbe0_with_vibrations": 9.01}, "cations": {"Al": {"anions_around": 4.429, "median_bond_angstrom": 1.755}, "P": {"anions_around": 3.963, "median_bond_angstrom": 1.541}}, "largest_force_left_ev_angstrom": 0.291, "structure_from_learned_potential": {"lattice_angstrom": [[12.678, 0.0, 0.0], [0.0, 12.678, 0.0], [0.0, 0.0, 12.678]], "sites_fractional": [["Al", 0.8234, 0.2753, 0.8799], ["O", 0.1036, 0.4259, 0.9409], ["O", 0.5341, 0.9673, 0.2414], ["O", 0.0621, 0.2821, 0.4702], ["O", 0.2022, 0.5112, 0.4214], ["P", 0.4059, 0.6555, 0.628], ["Al", 0.1508, 0.1416, 0.8851], ["O", 0.6179, 0.5034, 0.0673], ["O", 0.7861, 0.3673, 0.7865], ["O", 0.8169, 0.5423, 0.0299], ["O", 0.9425, 0.0738, 0.049], ["P", 0.4251, 0.8812, 0.5711], ["O", 0.2742, 0.1164, 0.8355], ["O", 0.3013, 0.6306, 0.2992], ["O", 0.7552, 0.1098, 0.634], ["O", 0.0144, 0.1081, 0.5746], ["O", 0.7558, 0.5992, 0.1866], ["O", 0.4957, 0.6531, 0.2516], ["O", 0.0523, 0.9161, 0.7209], ["Al", 0.4289, 0.9259, 0.3262], ["O", 0.9694, 0.9425, 0.8988], ["O", 0.3765, 0.0517, 0.2891], ["P", 0.3186, 0.7633, 0.0259], ["P", 0.8498, 0.6415, 0.1072], ["O", 0.1377, 0.7505, 0.7832], ["O", 0.9431, 0.7442, 0.7281], ["O", 0.8783, 0.2018, 0.4639], ["O", 0.1998, 0.5273, 0.8085], ["O", 0.1241, 0.6052, 0.0634], ["O", 0.2099, 0.8184, 0.0559], ["P", 0.9853, 0.9949, 0.7881], ["P", 0.3795, 0.1516, 0.7864], ["O", 0.0906, 0.7784, 0.5914], ["O", 0.8513, 0.7467, 0.0651], ["O", 0.6559, 0.1763, 0.4471], ["P", 0.1968, 0.6086, 0.3495], ["P", 0.564, 0.2183, 0.3854], ["O", 0.4622, 0.1156, 0.1107], ["P", 0.4087, 0.3666, 0.8751], ["O", 0.4986, 0.4017, 0.956], ["O", 0.4147, 0.2472, 0.8754], ["O", 0.1713, 0.9295, 0.2233], ["P", 0.9926, 0.1973, 0.5047], ["Al", 0.5301, 0.4423, 0.6743], ["O", 0.3774, 0.4129, 0.3837], ["O", 0.4562, 0.7517, 0.5755], ["Al", 0.5398, 0.9636, 0.7709], ["P", 0.0379, 0.3242, 0.9899], ["P", 0.7675, 0.0685, 0.7448], ["P", 0.474, 0.0714, 0.216], ["O", 0.4581, 0.2305, 0.4504], ["P", 0.018, 0.9997, 0.0057], ["O", 0.2934, 0.6935, 0.9341], ["O", 0.975, 0.6476, 0.4817], ["P", 0.1913, 0.4164, 0.8551], ["P", 0.7074, 0.3727, 0.6948], ["P", 0.522, 0.4131, 0.0769], ["O", 0.9539, 0.2993, 0.9049], ["P", 0.0721, 0.6348, 0.16], ["O", 0.4002, 0.8471, 0.0117], ["O", 0.457, 0.9044, 0.4564], ["O", 0.9509, 0.6045, 0.1705], ["O", 0.2575, 0.4239, 0.5994], ["O", 0.5151, 0.8498, 0.8432], ["O", 0.4966, 0.4021, 0.5458], ["O", 0.8741, 0.9964, 0.7372], ["O", 0.1591, 0.7019, 0.4207], ["O", 0.6042, 0.8886, 0.0171], ["O", 0.4308, 0.4248, 0.7758], ["O", 0.3313, 0.6827, 0.716], ["O", 0.1415, 0.5909, 0.5858], ["O", 0.314, 0.8916, 0.6003], ["O", 0.5868, 0.3131, 0.1096], ["O", 0.0814, 0.7534, 0.1948], ["P", 0.5372, 0.8148, 0.9585], ["O", 0.0417, 0.0984, 0.7973], ["O", 0.1206, 0.2359, 0.9812], ["O", 0.5716, 0.3424, 0.3686], ["O", 0.1293, 0.0294, 0.9726], ["O", 0.3796, 0.1979, 0.6813], ["O", 0.3674, 0.8123, 0.2723], ["O", 0.6774, 0.9981, 0.7751], ["O", 0.033, 0.894, 0.0756], ["O", 0.7609, 0.3265, 0.5956], ["O", 0.5361, 0.6989, 0.9721], ["O", 0.9967, 0.3578, 0.092], ["O", 0.7553, 0.3969, 0.1614], ["O", 0.303, 0.4065, 0.9243], ["O", 0.1126, 0.5779, 0.2661], ["O", 0.5107, 0.9306, 0.6401], ["P", 0.0474, 0.7887, 0.7144], ["P", 0.7107, 0.2815, 0.1067], ["O", 0.4627, 0.0687, 0.8135], ["O", 0.3428, 0.6874, 0.1216], ["O", 0.7374, 0.1951, 0.1749], ["O", 0.5474, 0.161, 0.2829], ["P", 0.2396, 0.5209, 0.5444], ["O", 0.1818, 0.3219, 0.789], ["P", 0.1311, 0.8604, 0.1427], ["P", 0.7298, 0.5029, 0.1115], ["P", 0.394, 0.7019, 0.2363], ["Al", 0.7605, 0.2047, 0.5343], ["O", 0.488, 0.5778, 0.6545], ["O", 0.6681, 0.4853, 0.6751], ["O", 0.4371, 0.4452, 0.1449], ["O", 0.3308, 0.6056, 0.5346], ["Al", 0.2373, 0.6595, 0.8131], ["O", 0.7939, 0.1505, 0.8273], ["O", 0.6021, 0.3166, 0.7179], ["P", 0.0771, 0.6787, 0.5214], ["P", 0.4619, 0.3612, 0.4411], ["O", 0.7427, 0.295, 0.9927]]}, "structure_after_r2scan": {"lattice_angstrom": [[12.317, -0.186, -0.415], [-0.186, 12.134, -0.301], [-0.415, -0.301, 12.418]], "sites_fractional": [["Al", 0.8237, 0.2785, 0.9193], ["O", 0.1243, 0.4423, 0.9446], ["O", 0.5018, 0.9413, 0.2419], ["O", 0.08, 0.1483, 0.4037], ["O", 0.1757, 0.4805, 0.3903], ["P", 0.3819, 0.646, 0.6082], ["Al", 0.1592, 0.1651, 0.8869], ["O", 0.6004, 0.5455, 0.0737], ["O", 0.7584, 0.3808, 0.8483], ["O", 0.8005, 0.6155, 0.0363], ["O", 0.9572, 0.0921, 0.0508], ["P", 0.3823, 0.8828, 0.5633], ["O", 0.2799, 0.1156, 0.8424], ["O", 0.303, 0.5957, 0.292], ["O", 0.774, 0.1235, 0.649], ["O", 0.9908, 0.0308, 0.5495], ["O", 0.739, 0.6696, 0.1967], ["O", 0.4975, 0.6447, 0.2521], ["O", 0.0491, 0.9028, 0.7242], ["Al", 0.3745, 0.9443, 0.3117], ["O", 0.9899, 0.9375, 0.9112], ["O", 0.3979, 0.0921, 0.2896], ["P", 0.3216, 0.7509, 0.0207], ["P", 0.8324, 0.7211, 0.123], ["O", 0.104, 0.7154, 0.7651], ["O", 0.9102, 0.7414, 0.6838], ["O", 0.9343, 0.2254, 0.5191], ["O", 0.197, 0.5033, 0.7784], ["O", 0.067, 0.6513, 0.0394], ["O", 0.2424, 0.8433, 0.0638], ["P", 0.9902, 0.9866, 0.7965], ["P", 0.377, 0.1364, 0.7756], ["O", 0.0784, 0.7672, 0.5735], ["O", 0.8409, 0.8335, 0.0934], ["O", 0.7101, 0.2317, 0.467], ["P", 0.1897, 0.5876, 0.3304], ["P", 0.6022, 0.2121, 0.4063], ["O", 0.5328, 0.1223, 0.1368], ["P", 0.4254, 0.3686, 0.8544], ["O", 0.5167, 0.41, 0.9437], ["O", 0.4387, 0.2451, 0.852], ["O", 0.2313, 0.9539, 0.2403], ["P", 0.0075, 0.13, 0.489], ["Al", 0.5411, 0.4606, 0.6624], ["O", 0.3495, 0.3378, 0.3981], ["O", 0.3903, 0.7426, 0.5331], ["Al", 0.5365, 0.9434, 0.7561], ["P", 0.0581, 0.3466, 0.0112], ["P", 0.7712, 0.0689, 0.755], ["P", 0.5034, 0.0684, 0.2335], ["O", 0.5043, 0.2093, 0.4838], ["P", 0.0396, 0.0181, 0.016], ["O", 0.2591, 0.6913, 0.928], ["O", 0.9629, 0.6417, 0.4296], ["P", 0.1934, 0.4065, 0.8502], ["P", 0.7172, 0.3923, 0.7299], ["P", 0.5185, 0.4356, 0.0695], ["O", 0.9598, 0.3146, 0.9308], ["P", 0.057, 0.6694, 0.1536], ["O", 0.4252, 0.8123, 0.0024], ["O", 0.3798, 0.9271, 0.4513], ["O", 0.938, 0.6796, 0.1911], ["O", 0.1936, 0.3754, 0.5688], ["O", 0.5283, 0.8299, 0.8337], ["O", 0.5038, 0.4157, 0.5281], ["O", 0.8694, 0.9835, 0.7537], ["O", 0.1649, 0.6855, 0.4113], ["O", 0.6269, 0.7567, 0.0004], ["O", 0.436, 0.4286, 0.7542], ["O", 0.3118, 0.6748, 0.6993], ["O", 0.1139, 0.5671, 0.559], ["O", 0.2883, 0.8973, 0.6277], ["O", 0.5934, 0.3482, 0.1198], ["O", 0.1241, 0.7745, 0.2088], ["P", 0.5303, 0.7477, 0.9241], ["O", 0.0434, 0.0989, 0.8002], ["O", 0.1383, 0.2536, 0.0032], ["O", 0.5555, 0.3196, 0.3544], ["O", 0.1501, 0.0506, 0.9816], ["O", 0.3604, 0.1711, 0.6654], ["O", 0.3497, 0.7928, 0.2788], ["O", 0.6723, 0.9966, 0.7622], ["O", 0.0657, 0.925, 0.1036], ["O", 0.8088, 0.3549, 0.6583], ["O", 0.4741, 0.6402, 0.8915], ["O", 0.0334, 0.3974, 0.1151], ["O", 0.7633, 0.4608, 0.1612], ["O", 0.3162, 0.3998, 0.9048], ["O", 0.1025, 0.5804, 0.2345], ["O", 0.4955, 0.9075, 0.6208], ["P", 0.0244, 0.7738, 0.6917], ["P", 0.72, 0.3257, 0.1467], ["O", 0.4598, 0.0499, 0.8035], ["O", 0.3336, 0.6686, 0.1141], ["O", 0.7428, 0.2764, 0.2484], ["O", 0.6029, 0.1093, 0.3321], ["P", 0.2031, 0.4803, 0.5218], ["O", 0.1618, 0.2949, 0.8005], ["P", 0.1716, 0.8819, 0.1568], ["P", 0.7183, 0.5655, 0.1154], ["P", 0.3887, 0.6847, 0.2377], ["Al", 0.8087, 0.2363, 0.5744], ["O", 0.4886, 0.5989, 0.6389], ["O", 0.6787, 0.5092, 0.7087], ["O", 0.4164, 0.4523, 0.1163], ["O", 0.3123, 0.5515, 0.5319], ["Al", 0.222, 0.6464, 0.7955], ["O", 0.7965, 0.1487, 0.8515], ["O", 0.6115, 0.325, 0.6997], ["P", 0.0641, 0.6657, 0.4927], ["P", 0.4598, 0.3291, 0.4439], ["O", 0.7639, 0.2851, 0.0435]]}, "run_times": ["r²SCAN and HSE06 on the channel's crystal in our DFT code (4 atoms): 11 s on 16 vCPUs (Intel Xeon).", "melt, quench and vibrations of the glass with PET-MAD, 6 runs (112 atoms): 1,599 to 1,708 s each on 4 vCPUs (AMD EPYC).", "r²SCAN relaxation of the glass in our DFT code, 6 runs (112 atoms): 231 to 1,158 s each on 16 vCPUs (AMD EPYC, Intel Xeon).", "levels of the glass in our DFT code, once with HSE06 and twice with dielectric-dependent PBE0, 6 runs (112 atoms): 265 to 820 s each on 16 vCPUs (AMD EPYC, Intel Xeon).", "melt and quench of the insulator on the channel with PET-MAD, 10 runs (296 atoms): 1,253 to 2,231 s each on 16 vCPUs (AMD EPYC).", "r²SCAN relaxation of the stack in our DFT code, 10 runs (386 atoms): 482 to 1,193 s each on 16 vCPUs (AMD EPYC, Intel Xeon)."]}